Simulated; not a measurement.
{"formula": "BaCa2Al", "space_group": "P4mm", "property": "optical response and colour of a metal", "method": {"name": "r²SCAN", "program": "dft", "known_error": "In our tests on 21 metals, its reflectance near 633 nm missed the measured one by 4 percentage points in the median, but by 19 to 28 in copper, TiN and AuAl₂, and in an earlier test by 38 in VN."}, "notes": ["The spectrum is that of independent particles, without local fields or spin–orbit coupling. The free electrons' damping isn't calculated, but taken as 0.1 eV. The transitions between bands are smeared by 0.1 eV, and their lifetimes, which would smooth peaks and dips, are left out.", "A reflectance is a flat surface's at normal incidence, and the colour is that of its mirror reflection in daylight. They and ε are means over polarisations. The film is free-standing and has that mean ε, and the sunlight is AM1.5G. The sphere is far smaller than the wavelength, and a value for a range is a mean over photon energy.", "These are the figures of the magnetic order that is given, and can change much with that order. The plasma energy and colour can be far off if the moments are false.", "The lowest plasmon is taken as the first energy at which ε₁ rises through zero with an ε₂ under 2, or under 5 if that zero is sharp. The strongest peak of energy loss can lie far higher. Over 8 eV ε₁ often grazes zero, so the plasmon can be many eV wide, and another zero could have counted. Its energy hasn't been tested against measurement."], "caution": "The crystal's structure or ground state is in some doubt; see the notes after the results.", "values": {"unscreened_plasma_energy_of_free_electrons_eV": 2.69, "least_unscreened_plasma_energy_over_polarisations_eV": 2.18, "polarisation_of_plasmon_and_onset": "across c", "lowest_plasmon_eV": 8.74, "interband_onset_eV": null, "reflectance_percent": {"450 nm": 45, "550 nm": 59, "633 nm": 67, "650 nm": 68}, "permittivity_at_633_nm": {"ε1": -8.3, "ε2": 7.3}, "interband_ε2": {"0.5 eV": 67, "0.75 eV": 69, "1 eV": 37, "1.25 eV": 19, "1.5 eV": 15, "2 eV": 6.7, "3 eV": 5.3, "5 eV": 3.5}, "plasmonic_quality_−ε1/ε2_at_633_nm": 1.1, "colour_CIELAB": {"L*": 81, "a*": 2, "b*": 14, "C*": 14}, "sunlight_absorbed_by_an_opaque_piece_percent": 36, "daylight_through_a_10_nm_film_percent": 53, "width_of_hyperbolic_range_eV": 0.0, "absorption_of_a_small_sphere_in_water_um2_per_um3": {"400 to 700 nm": 42, "700 to 1350 nm": 6.2}, "mean_interband_ε2_from_800_to_2500_nm": 41}, "structure": {"cell": {"a": 4.003, "c": 9.754}, "sites": [["Ba", "1a", 0, 0, 0], ["Ca", "1a", 0, 0, 0.3824], ["Ca", "1b", 0.5, 0.5, 0.6569], ["Al", "1b", 0.5, 0.5, 0.2281]], "relaxed_in": "r²SCAN", "starting_structure": "a calculated one from the Alexandria database"}, "ground_state": {"method": "r²SCAN", "program": "dft", "energy_above_hull_meV_per_atom": 75, "magnetic_order": "ferromagnetic", "kind_of_order_is_decided_in_this_method": false}, "notes_on_the_results": {"notes": ["The free electrons' plasma energy is 2.69 eV (2.9 across c and 2.2 along c). The plasmon is given for light polarised across c, where the crystal conducts best. That polarisation's ε₁ first rises through zero at 0.32 eV, but with an ε₂ of 68 that is too damped to count as a plasmon. The lowest zero that is sharp, or has little loss, is the plasmon at 8.74 eV.", "Up to 8 eV, the mean ε₂ of the transitions between bands has local peaks of 84 at 0.6 eV and 3.8 at 4.8 eV. For light polarised across c, the ε₂ of the transitions between bands is already over 1 at 0.3 eV, the lowest energy that is looked at, so no onset is given. A clear window, in which it stays under 1 just above the plasmon, is looked for only where the plasmon lies under 5 eV.", "At 633 nm, depending on the polarisation, it reflects 71% across c and 61% along c, a contrast of 10 points.", "Between 0.5 and 5 eV, a small sphere of it in water absorbs with its most prominent peak at 4.12 eV, where its cross-section for each volume is 97 μm² per μm³ and ε is −1.5 + 3.2i. The sphere's plasmon needs ε₁ near −3.5 and a small ε₂.", "From 0.65 eV to 0.71 eV, ε₁ is negative for one polarisation and positive for another. But to count as hyperbolic it has to be larger in size than ε₂ in both, and no such range is 0.05 eV wide. Within that stretch it comes nearest at 0.67 eV, where ε is −9.5 + 93i across c and 8.7 + 69i along c.", "The remaining notes are on the crystal's structure and ground state.", "The magnetic order is undecided, since a rougher run with opposed spins, which are slight within the atomic spheres, ended near or below parallel spins and wasn't followed up. DFT often gives a metal weak moments that the real one lacks, so this one's may not be real."]}, "run_times": {"this_property": ["r²SCAN single point with independent-particle optics (4 atoms, 1,352 k-points, 676-point k-mesh for the optics, 75 bands, k·p interpolation between the k-points, spin-polarised): 2.3 min on 4 vCPUs (AMD EPYC)."]}}